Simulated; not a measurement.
{"formula": "K6NpO6", "space_group": "R-3", "property": "relaxed structure and formation energy", "method": {"name": "r²SCAN+U (U = 1 eV on Np)", "program": "dft", "known_error": "On 18 oxides and halides of Np and Pu in our tests, each left out of the fit of its elements' energies, it missed measured formation enthalpies by 0.04 eV per atom on average, but, partly against estimated enthalpies, it put some halides 0.05 to 0.27 too low."}, "notes": ["A learned potential took the relaxation's first steps, and DFT finished it. No distortion of lower symmetry was looked for, except any that an order of spins or orbitals brings, so the crystal may be unstable against one.", "The values with spin–orbit coupling rest on a further run, with no atom moved and the spins started along c. All the others leave it out.", "The hull is built from a list of measured and predicted phases of these elements, in the same method. Most of those were relaxed by a learned potential and then loosely by DFT, which in a few left the potential's cell as it was.", "The energies of the metals with a U, and of O₂, F₂ and Cl₂, each have a shift that is fitted to measured formation enthalpies.", "The formation energy is relative to bcc K, Np's fitted energy and O₂'s fitted energy.", "Our list of phases has no other structure of this formula, so none was compared.", "The moments on neptunium are the spins alone, without the orbital moment, which opposes the spin and is usually as large or larger. The real moments on neptunium, and their order, may be quite different, or they may vanish.", "Neptunium has no stable isotope, so this crystal is radioactive.", "The formation energy isn't corrected for spin–orbit coupling.", "In our tests on NpO₂ and PuO₂, the gap in r²SCAN+U was 0.9 to 1.4 eV too narrow (against the measured gaps in McCleskey et al., J. Appl. Phys. 113, 013515, 2013).", "With spin–orbit coupling a gap in r²SCAN+U is usually too narrow, so it needn't be nearer the real one than the gap without.", "r²SCAN+U can choose the wrong magnetic order, or give one to a crystal that really has none."], "caution": "Some of these results are doubtful; see the notes after them.", "values": {"formation_energy_eV_per_atom": -2.119, "energy_above_hull_meV_per_atom": 0, "band_gap_eV": 2.96, "gap_is_direct": true, "least_direct_gap_eV": 2.96, "density_g_per_cm3": 3.86, "volume_Å3_per_atom": 18.76, "magnetic_order": "ferromagnetic", "kind_of_order_is_decided_in_this_method": false, "net_moment_μB_per_formula_unit": 1.0, "band_gap_with_spin_orbit_eV": 2.71, "dimensions_of_bonding": 3, "is_polar": false, "nearest_neighbours_Å": {"Np–O": 2.1, "K–O": 2.62}, "neighbours": {"K": "5 O at 2.62 to 2.97 Å", "Np": "6 O at 2.10 Å [NpO₆ octahedron]", "O": "1 Np at 2.10 Å and 5 K at 2.62 to 2.97 Å"}, "shortest_distances_of_other_pairs_Å": {"K–K": 3.3, "K–Np": 3.68}, "lowest_mixture_of_other_formulas": [{"formula": "K4NpO5", "space_group": "P-1", "share_of_atoms": 0.769, "formation_energy_eV_per_atom": -2.35, "structure_is_by_analogy": true}, {"formula": "K2O", "space_group": "Fm-3m", "share_of_atoms": 0.231, "formation_energy_eV_per_atom": -1.216, "structure_is_from": "the Materials Project"}], "energy_above_that_mixture_meV_per_atom": -31}, "structure": {"cell": {"a": 10.172, "c": 8.166}, "sites": [["K", "18f", 0.0476, 0.2601, 0.6626], ["Np", "3a", 0, 0, 0], ["O", "18f", 0.037, 0.1842, 0.1485]], "relaxed_in": "r²SCAN+U (U = 1 eV on Np)", "before_relaxation": {"source": "a guess, made by putting other elements into another crystal's structure, and relaxing or resizing it with learned potentials", "space_group": "R-3", "cell": {"a": 9.889, "c": 8.879}, "sites": [["K", "18f", 0.0446, 0.2533, 0.6735], ["Np", "3a", 0, 0, 0], ["O", "18f", 0.0411, 0.189, 0.138]]}}, "notes_on_the_results": {"notes": ["Another state ties with parallel spins, which are shown by convention.", "The lowest orders that were compared lie within 1 meV per magnetic atom of each other, so in this method the crystal would order only below about 10 K, if at all, unless other pairs of spins couple more strongly.", "The magnetic order is undecided, since the lowest states are too close to rank with confidence.", "Occupations of the f shells' natural orbitals, out of 1 for each spin, with U = 1 eV on Np: Np, majority 1.00, 0.37, 0.36 × 2, 0.14 × 2, 0.13 and minority 0.25 × 3, 0.13 × 3, 0.00. These 5f orbitals are found without spin–orbit coupling, which would mix them, so the real states are combinations of them.", "The electrons with a U may settle in several states, and this is the lowest that a search found in this cell.", "The band gap is direct, at the zone-boundary point k = (0.5, 0, 0.5). Both edges of the gap belong to the majority spin. The valence bands are as high at Γ, to within 0.01 eV. Here k is in the reciprocal axes of the conventional cell."]}, "run_times": {"relaxation_and_ground_state": ["The learned potential PET-OMat, first guess at the structure, which DFT may not use (13 atoms): 11 s on 4 vCPUs (AMD EPYC).", "r²SCAN+U single point, 7 runs (13 atoms): from 6 s (54 k-points, light settings) to 33 s (54 k-points, spin-polarised) on 4 vCPUs, summing to 2.4 min.", "r²SCAN+U single point, 13 runs (spin-polarised): from 7 s (13 atoms, 128 k-points, light settings) to 42 s (26 atoms, 108 k-points) on 16 vCPUs, summing to 4.7 min.", "r²SCAN+U search for the lowest filling of the orbitals, 2 runs (13 atoms, 3×3×3 k-mesh, spin-polarised, light settings): 24 to 79 s each on 4 vCPUs.", "r²SCAN+U relaxation, 4 runs (spin-polarised): from 13 s (13 atoms, 54 k-points, 2 steps) to 2.0 min (26 atoms, 24 k-points, 7 steps) on 16 vCPUs (Intel Xeon), summing to 3.9 min.", "r²SCAN+U single point with band energies, 2 runs (13 atoms, 6×6×6 k-mesh, spin-polarised): 27 s (bands at 26 k-points) and 41 s (bands at 52 k-points) on 16 vCPUs (Intel Xeon).", "r²SCAN+U single point with band energies (13 atoms, 3×3×3 k-mesh, bands at 11 k-points, spin-polarised): 26 s on 4 vCPUs (Intel Xeon).", "r²SCAN+U+SOC single point with band energies, 2 runs (13 atoms, 3×3×3 k-mesh): 24 s (bands at 11 k-points) and 2.4 min (with a search for the band edges over many further k-points) on 16 vCPUs.", "Together these used 3.7 vCPU-hours."]}}